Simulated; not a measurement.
{"formula": "LaMg2Bi3", "space_group": "Pmc2_1", "property": "relaxed structure and formation energy", "method": {"name": "r²SCAN+rVV10", "program": "dft"}, "notes": ["The values with spin–orbit coupling rest on a further run, with no atom moved. All the others leave it out.", "The hull is built from a list of measured and predicted phases of these elements, in the same method. Most of those were relaxed by a learned potential and then loosely by DFT, which in a few left the potential's cell as it was.", "Without spin–orbit coupling, which lowers free atoms of Tl, Pb, Bi and Po, the cohesive energy is too high.", "The states at the Fermi level are averaged over about 0.1 eV.", "A label such as Mg1 counts that element's sites, in the structure's order.", "The formation energy is relative to double hcp La, hcp Mg and rhombohedral Bi.", "Our list of phases has no other structure of this formula, so none was compared."], "values": {"formation_energy_eV_per_atom": -0.521, "energy_above_hull_meV_per_atom": 99, "cohesive_energy_eV_per_atom": 3.1, "band_gap_eV": 0.0, "states_at_fermi_level_per_eV_per_atom": 0.11, "unenhanced_sommerfeld_coefficient_mJ_per_K2_per_mol_of_atoms": 0.26, "density_g_per_cm3": 7.5, "volume_Å3_per_atom": 30.06, "magnetic_order": "none", "formation_energy_with_spin_orbit_eV_per_atom": -0.512, "band_gap_with_spin_orbit_eV": 0.0, "states_at_fermi_level_with_spin_orbit_per_eV_per_atom": 0.13, "dimensions_of_bonding": 3, "is_polar": true, "nearest_neighbours_Å": {"Mg–Bi": 2.84, "La–Bi": 3.31}, "neighbours": {"La": "7 Bi at 3.31 to 3.44 Å and 2 Mg at 3.53 and 3.82 Å", "Mg1": "5 Bi (1 at 2.84, 2 at 2.89 and 2 at 3.09 Å), 2 Mg at 3.46 Å and 2 La at 3.53 and 3.82 Å", "Mg2": "6 Bi (2 at 3.08, 3 at 3.12 and 1 at 3.41 Å) and 4 Mg (2 at 3.45 and 2 at 3.46 Å)", "Bi1": "5 Mg (1 at 2.84, 2 at 3.08 and 2 at 3.12 Å) and 1 La at 3.40 Å", "Bi2": "2 Mg at 3.09 Å, 1 Bi at 3.35 Å and 4 La (2 at 3.41 and 2 at 3.44 Å)", "Bi3": "4 Mg (2 at 2.89, 1 at 3.12 and 1 at 3.41 Å), 2 La at 3.31 Å and 1 Bi at 3.35 Å"}, "lowest_mixture_of_other_formulas": [{"formula": "La3Mg2Bi6", "space_group": "C2/m", "share_of_atoms": 0.611, "formation_energy_eV_per_atom": -0.827, "structure_is_by_analogy": true}, {"formula": "Mg3Bi2", "space_group": "P-3m1", "share_of_atoms": 0.37, "formation_energy_eV_per_atom": -0.31, "structure_is_from": "the Materials Project"}, {"formula": "Bi", "share_of_atoms": 0.018}], "energy_above_that_mixture_meV_per_atom": 99}, "structure": {"cell": {"a": 4.5, "b": 11.899, "c": 6.737}, "sites": [["La", "2a", 0, 0.125, 0], ["Mg", "2a", 0, 0.2474, 0.4764], ["Mg", "2b", 0.5, 0.4682, 0.4452], ["Bi", "2a", 0, 0.3979, 0.149], ["Bi", "2b", 0.5, 0.0788, 0.3771], ["Bi", "2b", 0.5, 0.2684, 0.7442]], "relaxed_in": "r²SCAN+rVV10", "before_relaxation": {"source": "a calculated one from the Alexandria database", "space_group": "Pmc2_1", "cell": {"a": 4.423, "b": 12.405, "c": 6.701}, "sites": [["La", "2a", 0, 0.1185, 0], ["Mg", "2a", 0, 0.2412, 0.4878], ["Mg", "2b", 0.5, 0.4636, 0.4588], ["Bi", "2a", 0, 0.3887, 0.147], ["Bi", "2b", 0.5, 0.0801, 0.3859], ["Bi", "2b", 0.5, 0.2851, 0.7828]]}}, "notes_on_the_results": {"notes": ["DFT reaches this structure both by itself and after a learned potential has taken the relaxation's first steps. No distortion of lower symmetry was looked for, except any that an order of spins or orbitals brings, so the crystal may be unstable against one.", "No moments survive from a start with parallel spins.", "It has no gap, as the valence and conduction bands overlap, by at least 0.28 eV.", "With spin–orbit coupling it has no gap, as the valence and conduction bands overlap by at least 0.21 eV. Without it there is none, as they overlap by at least 0.28 eV. The two overlaps come from different k-points, so a change in them needn't all be the coupling's."], "on_the_method": {"known_error": "On compounds with a large volume per atom in our tests, it missed measured formation enthalpies by 0.06 eV per atom and volumes by 1.7% on average. Its competing phases and elements may have used any of our builds. Put on one zero, their energies agreed within 0.13 meV per atom in nine of ten, but about one magnetic run in fifty ended in another state."}}, "run_times": {"relaxation_and_ground_state": ["The learned potential PET-MAD, first guess at the structure, which DFT may not use (12 atoms): 15 s on 4 vCPUs (AMD EPYC).", "r²SCAN+rVV10 single point, 3 runs (12 atoms): from 16 s (96 k-points, light settings) to 27 s (30 k-points, spin-polarised) on 4 vCPUs (AMD EPYC), summing to 67 s.", "r²SCAN+rVV10 single point, 2 runs (12 atoms): 11 s (96 k-points, spin-polarised, light settings) and 14 s (240 k-points) on 16 vCPUs (AMD EPYC).", "r²SCAN+rVV10 relaxation, 2 runs (12 atoms): 16 s (48 k-points, 7 steps) and 24 s (112 k-points, 8 steps) on 16 vCPUs (AMD EPYC).", "r²SCAN+rVV10 single point with band energies, 4 runs (12 atoms, 120 k-points): from 11 s (bands at 10 k-points) to 61 s (bands at 382 k-points) on 16 vCPUs (AMD EPYC), summing to 1.8 min.", "r²SCAN+rVV10 single point with density of states (12 atoms, 64 k-points, 512-point k-mesh for the density of states): 18 s on 16 vCPUs (AMD EPYC).", "r²SCAN+rVV10+SOC single point with density of states (12 atoms, 64 k-points, 512-point k-mesh for the density of states): 63 s on 16 vCPUs (AMD EPYC).", "r²SCAN+rVV10+SOC single point with band energies (12 atoms, 64 k-points, bands at 15 k-points): 33 s on 16 vCPUs (AMD EPYC).", "Together these used 82 vCPU-minutes."]}}